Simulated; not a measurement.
{"formula": "LiGdCr2O8", "space_group": "I-4m2", "property": "lattice thermal conductivity", "of": {"temperature_K": 300}, "method": {"name": "harmonic phonons by finite displacements in r²SCAN", "program": "Our DFT code for the forces and phonopy 4.13 for the interpolation, with our own scripts for the force constants and sums", "known_error": "In our tests of r²SCAN, 11 of 136 crystals with a measured structure had an imaginary mode, and in 7 crystals whose lowest mode was at 20i to 73i cm⁻¹, VASP's lay within 9 cm⁻¹ of it."}, "notes": ["Wavevectors q are in the reciprocal axes of the conventional cell.", "The remaining notes are on the crystal's structure and ground state.", "The gap in r²SCAN is typically 20 to 30% too narrow, by our tests.", "r²SCAN can choose the wrong magnetic order, or give one to a crystal that really has none."], "caution": "Some of these results are doubtful; see the notes after them.", "structure": {"cell": {"a": 7.102, "c": 6.196}, "sites": [["Li", "2a", 0, 0, 0], ["Gd", "2c", 0, 0.5, 0.25], ["Cr", "2b", 0, 0, 0.5], ["Cr", "2d", 0, 0.5, 0.75], ["O", "8i", 0.1844, 0, 0.6577], ["O", "8i", 0.3182, 0, 0.0859]], "relaxed_in": "r²SCAN", "starting_structure": "a calculated one, made by putting other elements into a structure from the Materials Project or the Crystallography Open Database and relaxing it with the learned potential PET-OMat"}, "values": {"conductivity_W_per_m_K": null}, "ground_state": {"method": "r²SCAN", "program": "our DFT code", "energy_above_hull_meV_per_atom": 3, "magnetic_order": "ferromagnetic", "kind_of_order_is_decided_in_this_method": false}, "notes_on_the_results": {"notes": ["No conductivity was calculated, since the Boltzmann equation needs every phonon to be real.", "There are imaginary modes at 4 of the 4 wavevectors that were calculated. The lowest calculated mode is 91i cm⁻¹ at q = (1/2, 1/2, 0). It has 80% of its kinetic energy on Li and 19% on O, and moves the atoms mostly perpendicular to c. Li moves furthest. So the crystal would distort at 0 K, unless zero-point motion prevents it. Heat can make such a structure stable, which harmonic phonons can't show.", "The remaining notes are on the crystal's structure and ground state.", "The magnetic order is undecided, since the lowest states are too close to rank with confidence."]}, "run_times": {"this_property": ["Our DFT code, r²SCAN single point (12 atoms, 6×6×6 k-mesh, spin-polarised): 61 s on 4 vCPUs (Intel Xeon).", "Our DFT code, r²SCAN single point, 54 runs (spin-polarised): from 19 s (12 atoms, 6×6×6 k-mesh) to 1.9 min (24 atoms, 108 k-points) on 16 vCPUs (Intel Xeon), summing to 54 min.", "Our DFT code, PBEsol+U single point, 2 runs (12 atoms, spin-polarised): 12 s (4×4×4 k-mesh) and 42 s (256 k-points) on 4 vCPUs (Intel Xeon).", "Our DFT code, PBEsol+U relaxation (12 atoms, 4×4×4 k-mesh, spin-polarised, 6 steps): 36 s on 4 vCPUs (Intel Xeon).", "Our DFT code, PBEsol+U single point with band energies, 2 runs (12 atoms, 256 k-points, spin-polarised): 44 s (bands at 3 k-points) and 72 s (bands at 60 k-points) on 4 vCPUs (Intel Xeon).", "Our DFT code, PBEsol+U DFPT permittivity and Born charges with their ground state (12 atoms, 5×5×5 k-mesh, further k-points of its own for the field's response, spin-polarised): 21 s on 16 vCPUs (Intel Xeon).", "phonopy, phonon spectrum and thermal properties from given force constants (12 atoms): 10 s on 4 vCPUs (Intel Xeon).", "phonopy, phonon density of states from given force constants (12 atoms): 5 s on 4 vCPUs (Intel Xeon).", "Together these used 15 vCPU-hours."]}}